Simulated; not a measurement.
{"formula": "RbLi2BiCl6", "space_group": "R-3", "property": "spin–orbit splittings at the band edges", "method": {"name": "r²SCAN with spin–orbit coupling", "program": "dft", "known_error": "In our tests on 11 semiconductors with no atom heavier than tellurium, r²SCAN's split-off energies were typically 5% under the measured ones (in Carrier and Wei, arXiv:cond-mat/0403409), while its gaps are usually too narrow, and its spin splittings have had only one test against measurement (Sakano et al., arXiv:1205.3005)."}, "notes": ["The bands, and so the gap, were made self-consistent with spin–orbit coupling, with no atom moved.", "The crystal has an inversion, which with time reversal keeps every level twofold, so no band's spins are split.", "Coordinates of k are in the reciprocal axes of the conventional cell.", "The remaining notes are on the crystal's structure and ground state.", "Without spin–orbit coupling, the gap in r²SCAN+rVV10 of a compound of Pb, Bi or Po can be far wider than the real one, as it is in PbTe and Bi₂Te₃.", "With spin–orbit coupling a gap in r²SCAN+rVV10 is usually too narrow, so it needn't be nearer the real one than the gap without."], "structure": {"cell": {"a": 6.576, "c": 23.436}, "sites": [["Rb", "3a", 0, 0, 0], ["Li", "6c", 0, 0, 0.171], ["Bi", "3b", 0, 0, 0.5], ["Cl", "18f", 0.0018, 0.349, 0.438]], "relaxed_in": "r²SCAN+rVV10", "starting_structure": "a calculated one from the Alexandria database"}, "values": {"r²SCAN_gap_without_the_coupling_eV": 4.27, "r²SCAN_gap_with_the_coupling_eV": 3.34, "valence_top_at": "near k = (0.14, 0.06, 1.5)", "conduction_bottom_at": "zone-boundary point k = (0, 0, 1.5)", "valence_spin_splitting_meV": 0, "valence_spin_splitting_coefficient_α_eV_Å": 0, "conduction_spin_splitting_meV": 0, "conduction_spin_splitting_coefficient_α_eV_Å": 0}, "ground_state": {"method": "r²SCAN+rVV10", "program": "dft", "energy_above_hull_meV_per_atom": 35, "magnetic_order": "none"}, "notes_on_the_results": {"notes": ["Without the coupling, the conduction edge at the zone-boundary point k = (0, 0, 1.5) has three levels within 724 meV. With it, the second pair of levels there lies 1.69 eV higher than the first, and the third 2.21 eV higher. The closest fit to one threefold level has a split-off energy of 1.85 eV. That doesn't count as a value, since levels so far apart may be unrelated, and fit by chance.", "Without the coupling, the valence edge isn't a threefold level that lies clear of the other bands, so it gets no split-off energy."]}, "run_times": {"this_property": ["r²SCAN single point, 2 runs (10 atoms): 7 s (36 k-points) and 14 s (196 k-points) on 4 vCPUs (Intel Xeon).", "r²SCAN single point with band energies, 3 runs (10 atoms, 36 k-points): from 9 s (bands at 18 k-points) to 21 s (bands at 51 k-points) on 4 vCPUs (Intel Xeon), summing to 42 s.", "r²SCAN+SOC single point with band energies (10 atoms, 36 k-points, with a search for the band edges over many further k-points): 10 s on 16 vCPUs (Intel Xeon).", "Together these used 6.9 vCPU-minutes."]}}